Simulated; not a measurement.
{"formula": "MgNiRh4Ga2", "space_group": "P4/mmm", "property": "plasma frequency and Fermi velocity", "method": {"name": "r²SCAN", "program": "The DFT code and BoltzTraP2 26.3.1", "known_error": "In our tests on 28 metals, its plasma frequencies missed the measured ones by 13% in the median and were mostly too high, most of all in the magnets Fe and FeSn, at 1.7 and 2.6 times the measured."}, "notes": ["BoltzTraP2 interpolated the bands from 189 irreducible k-points. The sums over the Fermi surface are at 300 K, without spin–orbit coupling. The plasma frequency is Drude's, unscreened. All electrons are taken to have one mean free path λ, which isn't calculated. Correlations that make electrons heavier are left out.", "These are the figures of the magnetic order that is given, and can change much with that order.", "The remaining notes are on the crystal's structure and ground state.", "r²SCAN can give a metal moments that are too large, or that the real one lacks, and can choose the wrong order."], "structure": {"cell": {"a": 4.233, "c": 5.991}, "sites": [["Mg", "1a", 0, 0, 0], ["Ni", "1d", 0.5, 0.5, 0.5], ["Rh", "4i", 0, 0.5, 0.2589], ["Ga", "1b", 0, 0, 0.5], ["Ga", "1c", 0.5, 0.5, 0]], "relaxed_in": "r²SCAN", "starting_structure": "a calculated one from the Open Quantum Materials Database"}, "values": {"plasma_frequency_eV": 4.05, "rms_fermi_velocity_1e5_m_per_s": 5.69, "resistivity_times_mean_free_path_1e-16_ohm_m2": 21.4, "lowest_plasma_frequency_eV": 3.75, "highest_plasma_frequency_eV": 4.19, "resistivity_times_mean_free_path_along_best_axis_1e-16_ohm_m2": 20.1, "resistivity_times_mean_free_path_along_worst_axis_1e-16_ohm_m2": 24.7, "spin_polarisation_of_current_percent": 45}, "ground_state": {"method": "r²SCAN", "program": "dft", "energy_above_hull_meV_per_atom": 6, "magnetic_order": "ferromagnetic"}, "notes_on_the_results": {"notes": ["The plasma frequency is 4.19 eV in the ab plane and 3.75 along c, with a root mean square of 4.05.", "The resistivity times λ is 20.1 × 10⁻¹⁶ Ω m² in the ab plane and 24.7 along c, with a harmonic mean of 21.4.", "The mean plasma frequency is 3.45 eV for the majority spin and 2.12 eV for the minority spin, which add in squares. In these sums the two spins have 0.11 and 0.15 states per eV and atom, with root-mean-square velocities of 7.45 and 3.93 × 10⁵ m/s. With one relaxation time, the current's spin polarisation is 45%, in favour of the majority spin."]}, "run_times": {"this_property": ["r²SCAN single point with band energies, 3 runs (8 atoms, 1,152 k-points, spin-polarised): from 14 s (bands at 75 k-points) to 21 s (bands at 320 k-points) on 16 vCPUs (AMD EPYC), summing to 49 s.", "BoltzTraP2, band interpolation and Boltzmann transport, 2 runs (8 atoms): 25 s (14 bands, 189 irreducible k-points) and 28 s (15 bands, 75 irreducible k-points) on 4 vCPUs (AMD EPYC).", "Together these used 17 vCPU-minutes."]}}